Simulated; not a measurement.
{"series": "recombinative desorption, as the cover of the other sites changes (reaction: Br* + H* → HBr(g); crystal: Ge; face: (001)-2×1; at neighbouring atoms of two dimers in one row (Ge–Br and Sn–H))", "what_changes": "the cover of the other sites", "about": "These values are gathered from the members' own records, and the series may have further members that aren't given here. A pair of members is compared in the methods that have both. The methods disagree on it if two put it in opposite orders, each by more than any stated margin, and it's otherwise too close to tell if one is within that margin. Signs are counted likewise. A percentage is null where the mean size is within the margin. Agreement between methods doesn't show that they're right.", "quantities": [{"quantity": "the reaction energy, in eV", "methods_and_checks": [{"for": ["H"], "about": "Plane-wave PAW DFT on slabs in the DFT code, with no zero-point terms. A learned potential proposed the structures, r²SCAN+rVV10 converged them, and any other method is a single point on those. This sort of step missed our check against measurements. Against 6 measured barriers to the desorption of H₂ from Si, Ge and diamond, and of HCl and HBr from Ge, with zero-point terms added and the lowest of our mechanisms for each, r²SCAN+rVV10 was off by 0.33 eV on average (15% of their mean size), and too high in 4. On the same structures the error was 0.34 eV (15%) in HSE06-D3(BJ), 0.43 eV (19%) in rev-vdW-DF2, 0.49 eV (21%) in RPBE. Of 8 differences over 0.3 eV between those cases, r²SCAN+rVV10 had the right sign in 8, and was off by 0.63 eV (39%) on average. Most of the references rest on desorption peaks with an assumed prefactor, and are uncertain by about 15%. The largest misses, on diamond, are each for one mechanism. RPBE has no dispersion term, so can put a state that dispersion binds, as it does a large adsorbed molecule, far too high. The methods' agreement is therefore also counted without it. A value “on a cluster” is a hybrid's on the slab, corrected to the named method on a cluster that is cut from it, and so isn't independent of that hybrid's."}, {"for": ["none"], "about": "Plane-wave PAW DFT on slabs in the DFT code, with no zero-point terms. A learned potential proposed the structures, r²SCAN+rVV10 converged them, and any other method is a single point on those. This sort of step missed our check against measurements. Against 6 measured barriers to the desorption of H₂ from Si, Ge and diamond, and of HCl and HBr from Ge, with zero-point terms added and the lowest of our mechanisms for each, r²SCAN+rVV10 was off by 0.33 eV on average (15% of their mean size), and too high in 4. On the same structures the error was 0.34 eV (15%) in HSE06-D3(BJ), 0.43 eV (19%) in rev-vdW-DF2, 0.49 eV (21%) in RPBE. Of 8 differences over 0.3 eV between those cases, r²SCAN+rVV10 had the right sign in 8, and was off by 0.63 eV (39%) on average. Most of the references rest on desorption peaks with an assumed prefactor, and are uncertain by about 15%. The largest misses, on diamond, are each for one mechanism. RPBE has no dispersion term, so can put a state that dispersion binds, as it does a large adsorbed molecule, far too high. The methods' agreement is therefore also counted without it."}], "members": [{"member": "H", "note": "Its own record lists a doubt.", "r²SCAN+rVV10": 2.12, "HSE06-D3(BJ)": 2.18, "rev-vdW-DF2": 1.7, "RPBE": 1.39, "ωB97M-V on a cluster": 2.26}, {"member": "none", "r²SCAN+rVV10": 1.56, "HSE06-D3(BJ)": 1.56, "rev-vdW-DF2": 1.25, "RPBE": 0.87}], "agreement": {"margin": 0.03, "all methods but RPBE and ωB97M-V on a cluster": {"on_each_member's_sign": {"agree": 2, "disagree": 0}, "on_each_pair's_order": {"agree": 1, "disagree": 0}}, "all methods": {"on_each_member's_sign": {"agree": 2, "disagree": 0}, "on_each_pair's_order": {"agree": 1, "disagree": 0}}, "HSE06-D3(BJ) against r²SCAN+rVV10": {"on_each_member's_sign": {"agree": 2, "disagree": 0}, "on_each_pair's_order": {"agree": 1, "disagree": 0}, "mean_difference": 0.03, "mean_absolute_difference_as_percent_of_the_mean_size": 1.6, "mean_absolute_difference_in_changes_between_members_as_percent_of_their_mean_size": 10.7}, "rev-vdW-DF2 against r²SCAN+rVV10": {"on_each_member's_sign": {"agree": 2, "disagree": 0}, "on_each_pair's_order": {"agree": 1, "disagree": 0}, "mean_difference": -0.365, "mean_absolute_difference_as_percent_of_the_mean_size": 19.8, "mean_absolute_difference_in_changes_between_members_as_percent_of_their_mean_size": 19.6}, "RPBE against r²SCAN+rVV10": {"on_each_member's_sign": {"agree": 2, "disagree": 0}, "on_each_pair's_order": {"agree": 1, "disagree": 0}, "mean_difference": -0.71, "mean_absolute_difference_as_percent_of_the_mean_size": 38.6, "mean_absolute_difference_in_changes_between_members_as_percent_of_their_mean_size": 7.1}}}]}